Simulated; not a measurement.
{"formula": "KNaLiPS4", "space_group": "I-4", "property": "relaxed structure and formation energy", "method": {"name": "r²SCAN", "program": "dft", "known_error": "On compounds other than oxides and halides in our tests, it missed measured formation enthalpies by 0.06 eV per atom and volumes by 1.6% on average. Its competing phases and elements may have used any of our builds. Put on one zero, their energies agreed within 0.13 meV per atom in nine of ten, but about one magnetic run in fifty ended in another state."}, "notes": ["A learned potential took the relaxation's first steps, and DFT finished it. No distortion of lower symmetry was looked for, except any that an order of spins or orbitals brings, so the crystal may be unstable against one.", "The hull is built from a list of measured and predicted phases of these elements, in the same method. Most of those were relaxed by a learned potential and then loosely by DFT, which in a few left the potential's cell as it was.", "Our list of phases has no other structure of this formula, so none was compared.", "The gap in r²SCAN is typically 20 to 30% too narrow, by our tests."], "values": {"formation_energy_eV_per_atom": -1.122, "energy_above_hull_meV_per_atom": 0, "cohesive_energy_eV_per_atom": 3.46, "band_gap_eV": 3.07, "gap_is_direct": true, "least_direct_gap_eV": 3.07, "density_g_per_cm3": 2.07, "volume_Å3_per_atom": 22.9, "magnetic_order": "none", "dimensions_of_bonding": 3, "is_polar": false, "nearest_neighbours_Å": {"P–S": 2.05, "Li–S": 2.46, "Na–S": 2.79, "K–S": 3.28}, "neighbours": {"K": "8 S (4 at 3.28 and 4 at 3.36 Å) [KS₈ triangular dodecahedron]", "Na": "4 S at 2.79 Å [NaS₄, with angles of 96 and 144°]", "Li": "4 S at 2.46 Å [LiS₄, with angles of 97 and 138°]", "P": "4 S at 2.05 Å", "S": "1 P at 2.05 Å, 1 Li at 2.46 Å, 1 Na at 2.79 Å and 2 K at 3.28 and 3.36 Å"}, "shortest_distances_of_other_pairs_Å": {"K–Na": 3.93, "K–Li": 3.93}, "lowest_mixture_of_other_formulas": [{"formula": "KLi2PS4", "space_group": "I-42m", "share_of_atoms": 0.5, "formation_energy_eV_per_atom": -1.133, "structure_is_from": "Alexandria"}, {"formula": "Na3PS4", "space_group": "P-42_1c", "share_of_atoms": 0.333, "formation_energy_eV_per_atom": -1.055, "structure_is_from": "the Materials Project"}, {"formula": "K3PS4", "space_group": "Pnma", "share_of_atoms": 0.167, "formation_energy_eV_per_atom": -1.186, "structure_is_from": "the Materials Project"}], "energy_above_that_mixture_meV_per_atom": -6}, "structure": {"cell": {"a": 6.727, "c": 8.096}, "sites": [["K", "2a", 0, 0, 0], ["Na", "2c", 0, 0.5, 0.25], ["Li", "2d", 0, 0.5, 0.75], ["P", "2b", 0, 0, 0.5], ["S", "8g", 0.1586, 0.1969, 0.6421]], "relaxed_in": "r²SCAN", "before_relaxation": {"source": "a calculated one from the Open Quantum Materials Database", "space_group": "I-4", "cell": {"a": 6.711, "c": 8.177}, "sites": [["K", "2a", 0, 0, 0], ["Na", "2c", 0, 0.5, 0.25], ["Li", "2d", 0, 0.5, 0.75], ["P", "2b", 0, 0, 0.5], ["S", "8g", 0.1595, 0.1978, 0.6413]]}}, "notes_on_the_results": {"notes": ["Through its 4 S, Na shares corners with 4 Li and 4 P. Through its 4 S, Li shares corners with 4 Na and 4 P. Through its 4 S, P shares corners with 4 Na and 4 Li. That count leaves out K.", "The formation energy is relative to bcc K, bcc Na, bcc Li, black P (measured enthalpies usually start from red P or else from white P, which lies higher) and orthorhombic S₈.", "No moments survive from a start with parallel spins.", "The band gap is direct, at the zone-boundary point k = (0, 0, 1). Here k is in the reciprocal axes of the conventional cell."]}, "run_times": {"relaxation_and_ground_state": ["The learned potential PET-MAD, first guess at the structure, which DFT may not use (8 atoms): 11 s on 4 vCPUs (AMD EPYC).", "r²SCAN single point, 2 runs (8 atoms): 5 s (4×4×4 k-mesh, spin-polarised) and 5 s (192 k-points) on 4 vCPUs (AMD EPYC).", "r²SCAN relaxation (8 atoms, 4×4×4 k-mesh, 5 steps): 6 s on 4 vCPUs (AMD EPYC).", "r²SCAN single point with band energies, 2 runs (8 atoms, 4×4×4 k-mesh): 6 s (bands at 54 k-points) and 6 s (bands at 3 k-points) on 4 vCPUs (AMD EPYC).", "Together these used 2.6 vCPU-minutes."]}}